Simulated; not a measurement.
{"formula": "Na3SbTe3", "space_group": "P2_13", "property": "electric field gradients and quadrupole couplings", "method": {"name": "r²SCAN+rVV10", "program": "dft", "known_error": "In our tests on 74 crystals, 83 quadrupole couplings of various elements lay typically 10% from the measured ones, and within 25% four times in five, though small ones can be far off."}, "notes": ["The gradients are for atoms at rest. Vzz is the tensor's principal value of largest size. A coupling is the size of eQVzz/h, for the isotope's tabulated quadrupole moment Q (Stone, IAEA, INDC(NDS)-0833, 2021). A site's number counts its element's sites in the structure's order.", "Spin–orbit coupling is left out, which can move the gradients at and beside Sb and Te. In our tests it moved some heavy elements' by next to nothing, and Bi's in Bi₂Se₃ by over half.", "The remaining notes are on the crystal's structure and ground state.", "The gap in r²SCAN+rVV10 is typically 20 to 30% too narrow, by our tests.", "With spin–orbit coupling a gap in r²SCAN+rVV10 is usually too narrow, so it needn't be nearer the real one than the gap without."], "caution": "The crystal's structure or ground state is in some doubt; see the notes after the results.", "structure": {"cell": {"a": 9.531}, "sites": [["Na", "4a", 0.068, 0.068, 0.068], ["Na", "4a", 0.5781, 0.5781, 0.5781], ["Na", "4a", 0.8376, 0.8376, 0.8376], ["Sb", "4a", 0.288, 0.288, 0.288], ["Te", "12b", 0.0079, 0.2468, 0.3695]], "relaxed_in": "r²SCAN+rVV10", "starting_structure": "a calculated one from the Materials Project"}, "values": {"sites": {"Na1": {"Vzz_1e21_V_per_m2": -0.064, "asymmetry": 0.0, "isotope": "23Na", "quadrupole_coupling_size_MHz": 0.16, "highest_NQR_line_MHz": 0.08}, "Na2": {"Vzz_1e21_V_per_m2": -0.25, "asymmetry": 0.0, "isotope": "23Na", "quadrupole_coupling_size_MHz": 0.635, "highest_NQR_line_MHz": 0.318}, "Na3": {"Vzz_1e21_V_per_m2": -0.155, "asymmetry": 0.0, "isotope": "23Na", "quadrupole_coupling_size_MHz": 0.39, "highest_NQR_line_MHz": 0.195}, "Sb": {"Vzz_1e21_V_per_m2": -14.1, "asymmetry": 0.0, "Vzz_axis": "along ⟨111⟩", "isotope": "121Sb", "quadrupole_coupling_size_MHz": 185, "highest_NQR_line_MHz": 55.6}, "Te": {"Vzz_1e21_V_per_m2": 50.6, "asymmetry": 0.13}}}, "ground_state": {"method": "r²SCAN+rVV10", "program": "dft", "energy_above_hull_meV_per_atom": 9, "magnetic_order": "none"}, "notes_on_the_results": {"notes": ["Among the atoms of Sb, Vzz lies along 4 different directions.", "By Löwdin's projections, Sb's p orbital along the axis of Vzz holds 1.09 electrons, and the two across it 0.89 each on average. These counts move charge from anions to cations, so they compare only between sites with like neighbours, and to about 0.03 electron. In our tests such counts followed large changes of a gradient, but not always those of about 10%.", "The remaining notes are on the crystal's structure and ground state.", "The ground state's band edges weren't searched for again with spin–orbit coupling, so its gap with that may be too wide."]}, "run_times": {"this_property": ["r²SCAN+rVV10 single point with electric field gradients (28 atoms, 54 k-points): 22 s on 16 vCPUs (AMD EPYC).", "r²SCAN+rVV10 single point (28 atoms, 54 k-points): 27 s on 16 vCPUs (AMD EPYC).", "Together these used 13 vCPU-minutes."]}}